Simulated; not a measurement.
{"material": "Ni(111) on CeO₂(110) (fluorite structure)", "family": "metal films on oxides and halides", "design": {"metal": "Ni(111)", "substrate": "CeO2(110)"}, "method": "The DFT code. r²SCAN+rVV10 with PAW at 450 eV, with spin where the film is Fe, Co, Ni or Cr. A film of four planes (six for Ga, Sb and Bi) is strained to share a cell with the ceramic's slab, usually of up to 140 atoms. PET-MAD picks the best of 16 placings, and DFT relaxes the ceramic's upper half and the film's two nearest planes, with the rest of the film rigid. Barriers use the bulk's HSE06 band edges. Each material's crystal, surface energy and band edges were calculated once beforehand, and aren't among a design's timed runs.", "check_against_measurements": {"summary": "The work of adhesion was compared with published wetting, mostly read at second hand (Harding 1970, Ogino 1973, Li 1992, Gladkikh 2015, and others). Nearly all is of liquid drops, whose works were divided by 0.78, the median ratio of the liquids' measured tensions to the calculated surface energies. On 46 pairs, changes were 0.73 J/m² off, against 0.84 for predicting none, but changes of substrate alone were no better than predicting none, and Fe, Co and Ni on silica came out about 1 J/m² too low. So the least change is supported only for a change of metal. A single contact angle, fitted to all pairs, does better, at 0.60. Pairs that reacted in the laboratory were left out, though some are allowed here, such as Ti on MgO. The angle was not scored, and the height and the barrier are unchecked. Three pairs that were found later, on Y₂O₃ and BaTiO₃, were missed by 0.4 to 0.6 J/m², and leave those figures nearly as they are. Only 16 of the listed crystals were compared, so the rest are unchecked, as are films of Sb, Bi and compounds.", "properties": {"work of adhesion": {"bar": "missed, with an error in a change of 0.73 J/m² where at most 0.45 was allowed, and 73% of signs right where 80% were needed", "least_change_taken_as_resolved": "0.8 J/m²"}}, "failed": {"a work of adhesion's change between two substrates": "an error in a change of 0.68 J/m², against a bar of 0.45 and 0.60 for predicting no change"}}, "no_result": "The electrons did not reach self-consistency.", "run_times": ["search of a film's placings with PET-MAD (124 atoms): 191 s on 16 vCPUs (AMD EPYC).", "r²SCAN+rVV10 relaxation of a slab (124 atoms): 8,748 s on 60 vCPUs (Intel Xeon).", "r²SCAN+rVV10 relaxation of a slab, with no result: 13,904 s on 60 vCPUs (Intel Xeon).", "r²SCAN+rVV10 relaxation of a slab (60 atoms): 148 s on 16 vCPUs (AMD EPYC).", "r²SCAN+rVV10 relaxation of a slab (64 atoms): 203 s on 16 vCPUs (AMD EPYC)."]}